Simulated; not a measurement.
{"formula": "Pa", "space_group": "I4/mmm", "property": "Bader charges", "method": {"name": "r²SCAN, with Bader's analysis of the density", "program": "our DFT code", "known_error": "In our tests on over 100 crystals, our DFT code's and VASP's mean charges of an element differed by 0.01 e in the median, and by about 0.3 e at most, in perchlorates, where our DFT code's match a calculation with all the electrons."}, "notes": ["A Bader charge is not an oxidation state: in a salt it's usually smaller, and in an alloy it also counts how the atoms share the space.", "Our own script averages the atoms' charges, and gives any maximum of the density on a bond between two like atoms of a non-metal or metalloid to those atoms.", "Electrons between the atoms, as in an electride, count as an atom's unless the density has a maximum there.", "The values leave out spin–orbit coupling.", "The remaining notes are on the crystal's structure and ground state.", "DFT can miss strong correlation in the 5f bands of protactinium, so the real states at the Fermi level may be quite different."], "values": {"mean_charges_e": {"Pa": 0.0}, "mean_basin_volumes_Å3": {"Pa": 24.5}}, "structure": {"cell": {"a": 3.927, "c": 3.175}, "sites": [["Pa", "2a", 0, 0, 0]], "relaxed_in": "r²SCAN", "starting_structure": "a measured one from the Crystallography Open Database"}, "ground_state": {"method": "r²SCAN", "program": "our DFT code", "energy_above_hull_meV_per_atom": 0, "magnetic_order": "none"}, "run_times": {"this_property": ["Our DFT code, r²SCAN single point with Bader charges (1 atom, 21×21×21 k-mesh): 12 s on 4 vCPUs (AMD EPYC)."]}}